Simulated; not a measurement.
{"series": "Cu adatoms on Ru(0001), under strain", "what_changes": "the biaxial strain", "about": "These values are gathered from the members' own records, and the series may have further members that aren't given here. A pair of members is compared in the methods that have both. The methods disagree on it if two put it in opposite orders, each by more than any stated margin, and it's otherwise too close to tell if one is within that margin. Signs are counted likewise. A percentage is null where the mean size is within the margin. Agreement between methods doesn't show that they're right.", "quantities": [{"quantity": "barrier for hopping, in the easiest direction, in eV", "methods_and_checks": [{"for": ["3% of biaxial compression", "1.5% of biaxial compression", "1.5% of biaxial tension", "3% of biaxial tension"], "about": "Plane-wave PAW in the DFT code. Sites and paths were searched on a learned potential that was corrected to each member's first method, and were converged in every semilocal one, while any hybrid's values are single points. A barrier for hopping is the highest saddle on the lowest route that was found from the adatom's lowest site to a copy of it, less that site's energy. On flat faces, mostly of metals, r²SCAN+rVV10's barriers have a median error of 26% against 87 measurements, which misses our mark of 20%. No strained, capped, alloyed or partly covered metal was among them."}, {"for": ["no strain"], "about": "Plane-wave PAW in the DFT code. Sites and paths were searched on a learned potential that was corrected to each member's first method, and were converged in every semilocal one, while any hybrid's values are single points. A barrier for hopping is the highest saddle on the lowest route that was found from the adatom's lowest site to a copy of it, less that site's energy. On flat faces, mostly of metals, r²SCAN+rVV10's barriers have a median error of 26% against 87 measurements, which misses our mark of 20%."}], "members": [{"member": "3% of biaxial compression", "r²SCAN+rVV10": 0.105, "PBEsol": 0.107, "RPBE": 0.086}, {"member": "1.5% of biaxial compression", "note": "Its own record lists a doubt.", "r²SCAN+rVV10": 0.114, "PBEsol": 0.116, "RPBE": 0.093}, {"member": "no strain", "note": "Its own record lists a doubt.", "r²SCAN+rVV10": 0.125, "PBEsol": 0.128, "RPBE": 0.101}, {"member": "1.5% of biaxial tension", "note": "Its own record lists a doubt.", "r²SCAN+rVV10": 0.137, "PBEsol": 0.139, "RPBE": 0.108}, {"member": "3% of biaxial tension", "r²SCAN+rVV10": 0.162, "PBEsol": 0.159, "RPBE": 0.119}], "agreement": {"margin": 0.02, "all methods": {"on_each_member's_sign": {"agree": 5, "disagree": 0}, "on_each_pair's_order": {"agree": 3, "disagree": 0, "too_close_to_tell": 7}}, "PBEsol against r²SCAN+rVV10": {"on_each_member's_sign": {"agree": 5, "disagree": 0}, "on_each_pair's_order": {"agree": 5, "disagree": 0, "too_close_to_tell": 5}, "mean_difference": 0.0012, "mean_absolute_difference_as_percent_of_the_mean_size": 1.9, "mean_absolute_difference_in_changes_between_members_as_percent_of_their_mean_size": 8.8}, "RPBE against r²SCAN+rVV10": {"on_each_member's_sign": {"agree": 5, "disagree": 0}, "on_each_pair's_order": {"agree": 3, "disagree": 0, "too_close_to_tell": 7}, "mean_difference": -0.0272, "mean_absolute_difference_as_percent_of_the_mean_size": 21.2, "mean_absolute_difference_in_changes_between_members_as_percent_of_their_mean_size": 40.9}}}, {"quantity": "adsorption energy, in eV", "methods_and_checks": ["Plane-wave PAW in the DFT code. Sites and paths were searched on a learned potential that was corrected to each member's first method, and were converged in every semilocal one, while any hybrid's values are single points. An adsorption energy is from the clean slab and the free atom, and is negative where the atom binds. Against 26 measured adsorption energies of metal atoms, nearly all on metals, r²SCAN+rVV10's median error is 26% (0.53 eV; always guessing the measured median gives 15%), and it binds too strongly in 21. That misses our mark of 10%."], "members": [{"member": "3% of biaxial compression", "r²SCAN+rVV10": -3.581, "PBEsol": -3.547, "RPBE": -2.738}, {"member": "1.5% of biaxial compression", "note": "Its own record lists a doubt.", "r²SCAN+rVV10": -3.618, "PBEsol": -3.591, "RPBE": -2.767}, {"member": "no strain", "note": "Its own record lists a doubt.", "r²SCAN+rVV10": -3.644, "PBEsol": -3.622, "RPBE": -2.788}, {"member": "1.5% of biaxial tension", "note": "Its own record lists a doubt.", "r²SCAN+rVV10": -3.673, "PBEsol": -3.651, "RPBE": -2.808}, {"member": "3% of biaxial tension", "r²SCAN+rVV10": -3.7, "PBEsol": -3.676, "RPBE": -2.821}], "agreement": {"margin": 0.02, "all methods": {"on_each_member's_sign": {"agree": 5, "disagree": 0}, "on_each_pair's_order": {"agree": 8, "disagree": 0, "too_close_to_tell": 2}}, "PBEsol against r²SCAN+rVV10": {"on_each_member's_sign": {"agree": 5, "disagree": 0}, "on_each_pair's_order": {"agree": 10, "disagree": 0}, "mean_difference": 0.0258, "mean_absolute_difference_as_percent_of_the_mean_size": 0.7, "mean_absolute_difference_in_changes_between_members_as_percent_of_their_mean_size": 9.9}, "RPBE against r²SCAN+rVV10": {"on_each_member's_sign": {"agree": 5, "disagree": 0}, "on_each_pair's_order": {"agree": 8, "disagree": 0, "too_close_to_tell": 2}, "mean_difference": 0.859, "mean_absolute_difference_as_percent_of_the_mean_size": 23.6, "mean_absolute_difference_in_changes_between_members_as_percent_of_their_mean_size": 29.4}}}]}